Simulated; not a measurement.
{"formula": "LaNiPtAl2", "space_group": "P4/nmm", "property": "orbital make-up of the electronic states", "method": {"name": "r²SCAN, with Löwdin's projections of the states", "program": "our DFT code", "known_error": "In our tests on 61 crystals, our DFT code and VASP agreed within 0.05 eV on a centre and 1 point on a share nine times in ten, but another choice of orbitals often changes a share by 10 to 60% of itself, and typically moves a centre by 0.1 eV, or by 0.3 for an early metal's d and 0.7 for a metal's p."}, "notes": ["Our DFT code projects the states on free atoms' orbitals, made orthogonal by Löwdin's method, and our own script averages over energy, so counts and shares are approximate.", "A shell's centre is the mean energy of the middle 80% of its filled states, over all its element's atoms, and its marks are the means around their 10% and 90% points. Its count includes its share of the bonds, so a formally empty shell has one too.", "Energies are from the Fermi level, and states are counted down to −12 eV, or −17 for La 5d and Al 3p. A shell may have gaps between its marks, so its centre is a mean and needn't be a level. Weight in a distant band can pull a mark far out, and the centre too.", "Densities of states are of both spins, and are converged to about 5%, except beside narrow peaks and in dips. Those at the Fermi level are averaged over about 0.1 eV, so beside a steep edge they take in its tail.", "The rest of the states lies in shells that aren't named, such as most elements' outer s, or in no orbital, as between the atoms. Most metals' empty p shells aren't projected on, so their neighbours' counts and shares take in part of that weight.", "The d shell of La is wide enough to take in part of the neighbours' states, so its weight in the filled states and at the Fermi level can be too high.", "The f shell of La is empty in the free atom, so its count is mixed in from other states, and its weight in the filled states and at the Fermi level depends much on the projection.", "These states are calculated without spin–orbit coupling, which would split Pt 5d."], "structure": {"origin_choice": 2, "cell": {"a": 4.337, "c": 9.9}, "sites": [["La", "2c", 0.25, 0.25, 0.2368], ["Ni", "2a", 0.75, 0.25, 0], ["Pt", "2c", 0.25, 0.25, 0.6365], ["Al", "2b", 0.75, 0.25, 0.5], ["Al", "2c", 0.25, 0.25, 0.8923]], "relaxed_in": "r²SCAN", "starting_structure": "a calculated one from the Open Quantum Materials Database"}, "values": {"filled_shells": {"La 5d": {"electrons_per_atom": 2.2, "centre_eV": -2.66, "lower_mark_eV": -6.2, "upper_mark_eV": -0.3}, "La 4f": {"electrons_per_atom": 0.2, "centre_eV": -2.0, "lower_mark_eV": -4.6, "upper_mark_eV": -0.2}, "Ni 3d": {"electrons_per_atom": 8.9, "centre_eV": -1.97, "lower_mark_eV": -2.9, "upper_mark_eV": -1.0}, "Pt 5d": {"electrons_per_atom": 9.0, "centre_eV": -3.82, "lower_mark_eV": -5.1, "upper_mark_eV": -2.5}, "Al 3p": {"electrons_per_atom": 2.2, "centre_eV": -3.08, "lower_mark_eV": -6.8, "upper_mark_eV": -0.4}}, "states_at_the_fermi_level_per_eV_per_atom": 0.71, "mean_states_per_eV_per_atom_in_ranges_from_the_fermi_level": {"−1.5 to 0 eV": 0.56, "−0.3 to 0 eV": 0.7, "0 to 0.3 eV": 0.74, "0 to 1.5 eV": 0.53}, "shares_at_the_fermi_level_percent": {"Al 3p": 37, "La 5d": 27, "Ni 3d": 16, "Pt 5d": 6, "La 4f": 2, "the rest": 11}, "states_at_the_fermi_level_per_eV_per_atom_of_its_element": {"La 5d": 0.97, "La 4f": 0.086, "Ni 3d": 0.58, "Pt 5d": 0.23, "Al 3p": 0.67}}, "ground_state": {"method": "r²SCAN", "program": "our DFT code", "energy_above_hull_meV_per_atom": 59, "magnetic_order": "none"}, "notes_on_the_results": {"notes": ["Within 1.5 eV of the Fermi level the density of states, per eV and atom and averaged over about 0.1 eV, is highest (1.09) at the lower end of that range. Within 1.5 eV of the Fermi level it is lowest (0.34) at +1.35 eV."]}, "run_times": {"this_property": ["Our DFT code, r²SCAN single point with density of states (10 atoms, 256 k-points, 1,575-point k-mesh for the density of states): 24 s on 16 vCPUs (Intel Xeon)."]}}